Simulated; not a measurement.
{"formula": "CsAmMo2O8", "space_group": "Pccm", "property": "refractive index and optical absorption", "method": {"name": "r²SCAN by independent particles, moved to HSE06's gap, without excitons, local fields, phonons or spin–orbit coupling", "program": "dft", "known_error": "We have no test on magnets, and in our tests on 54 other crystals with direct gaps over 1.2 eV, it missed the refractive index measured below the gap by 3% on average."}, "notes": ["Spin–orbit coupling, which is left out, splits a partly filled f shell, and may change the gap and this spectrum markedly.", "The onsets share the error of HSE06's gap. We have no test on such magnets, and in our tests on four magnetic dioxides of actinides HSE06 missed the measured gap by 0.3 eV on average.", "The remaining notes are on the crystal's structure and ground state.", "Nearly all the compounds of Am from which the hull is built are copies of like elements' compounds, so a missing competing phase is likelier than usual.", "A partly filled 5f shell has several states in r²SCAN, and a calculation can end in one that is up to 0.1 eV per atom above the lowest, with another gap and another ranking of the magnetic orders. In our tests against measurement, r²SCAN bound trivalent americium too weakly, by about 0.8 eV for each Am atom, and tetravalent by 0.4. So it can make americium divalent where it really isn't.", "The ground state's moments on americium are the spins alone, without the orbital moments that spin–orbit coupling brings. In trivalent americium, the usual kind, the orbital moment cancels the spin, so americium may really have no moment.", "r²SCAN puts the filled 5f levels of americium too high and the empty ones too low, so the real gap may be much wider than r²SCAN's, as it was by 1.5 to 2 eV in our tests of three dioxides.", "With spin–orbit coupling a gap in r²SCAN is usually too narrow, so it needn't be nearer the real one than the gap without.", "r²SCAN can choose the wrong magnetic order, or give one to a crystal that really has none."], "caution": "Some of these results are doubtful; see the notes after them.", "structure": {"cell": {"a": 5.13, "b": 9.595, "c": 8.162}, "sites": [["Cs", "2e", 0, 0, 0.25], ["Am", "2g", 0, 0.5, 0.25], ["Mo", "4q", 0.4784, 0.3027, 0], ["O", "4q", 0.2591, 0.5662, 0], ["O", "4q", 0.3788, 0.8593, 0], ["O", "8r", 0.266, 0.3088, 0.1725]], "relaxed_in": "r²SCAN", "starting_structure": "a guess, made by putting other elements into another crystal's structure, with its cell estimated from like compounds, by learned potentials and a fit to DFT's volumes"}, "values": {"refractive_index_at_long_wavelengths": 1.91, "electronic_permittivity": 3.64, "refractive_index_at_589_nm": 1.94, "refractive_index_at_589_nm_by_polarisation": {"along a": 1.97, "along b": 1.93, "along c": 1.93}, "birefringence_at_long_wavelengths": 0.037, "birefringence_at_589_nm": 0.042, "abbe_number": 37, "onset_of_direct_absorption_at_1_per_μm_eV": 3.4, "onset_above_band_gap_eV": 0.05, "onset_of_direct_absorption_at_10_per_μm_eV": 5.0, "direct_absorption_at_589_nm_per_μm": 0, "efficiency_of_an_ideal_solar_cell_0.5_μm_thick_by_direct_absorption_percent": 1.0}, "ground_state": {"method": "r²SCAN", "program": "dft", "energy_above_hull_meV_per_atom": 0, "magnetic_order": "antiferromagnetic"}, "notes_on_the_results": {"notes": ["Every transition is moved up by 2.62 eV, which makes the least direct gap 3.35 eV, as in HSE06. That is also its band gap.", "The transition across r²SCAN's least direct gap, at Γ, is forbidden or nearly so: its Kane energy 2|p|²/m is under 0.01 eV. No transition at that point up to 3.0 eV higher has a mean Kane energy of 1 eV.", "Some polarisation reaches 1 per μm at 3.38 eV, but from 4.11 to 4.89 eV none does, and only at 4.95 eV do they all. By axis, it is first reached at 3.38 eV along a, 4.95 eV along b and 3.39 eV along c. In between, the strongest absorption falls back to 0.00 per μm, at 4.46 eV.", "Up to 10 eV, the mean ε₂, smoothed by 0.1 eV, has peaks of 1.3 at 5.5 eV and 6.4 at 7.6 eV.", "The shift exceeds the gap that it corrects, so the strength of the absorption near the edge is uncertain. Where that absorption is strong, the index is uncertain too, even at long wavelengths. In a magnet one shift for all transitions is crude, and those within an ion's own shell, which colour many such crystals, are missing. With Am, spin–orbit coupling could lower the edge by anything from almost nothing to about 1.2 eV, and no value from this spectrum is corrected for that. If p, d or f levels of Am form a band edge, spin–orbit coupling mixes them, which can brighten a weak or forbidden transition, though not one that parity forbids, and can shrink the spread between polarisations. r²SCAN misplaces the f levels of Am, so the transitions from or to them are unreliable.", "A weaker band lies below the main absorption, and the onset at 1 per μm may be either's."]}, "run_times": {"this_property": ["HSE06 single point with band energies, 2 runs (24 atoms, 24 k-points, bands at 4 k-points, spin-polarised): 3.9 to 8.9 min each on 16 vCPUs.", "PBEsol+U single point, 2 runs (24 atoms, 8 k-points, spin-polarised): 30 to 39 s each on 4 vCPUs (Intel Xeon).", "PBEsol+U search for the lowest filling of the orbitals (24 atoms, 8 k-points, spin-polarised, light settings): 3.0 min on 4 vCPUs (Intel Xeon).", "r²SCAN single point with independent-particle optics, 2 runs (24 atoms, 108 k-points, spin-polarised): 3.1 min (1 k-point for the optics, 77 empty bands) and 9.9 min (126 empty bands, k·p interpolation between the k-points) on 16 vCPUs.", "Together these used 7.2 vCPU-hours."]}}